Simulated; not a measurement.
{"material": "amorphous In₀.₈La₀.₂O₁.₅ on 4H-SiC", "family": "amorphous insulators on GaN and silicon carbide", "design": {"channel": "4H-SiC", "host": "In", "guest": "La", "share": 0.2, "nitrogen": 0}, "what": "one cell of amorphous In₀.₈La₀.₂O₁.₅", "formula": "In35La9O66", "method": "Quenched from the melt with the learned potential PET-MAD, which also gave the vibrations, and relaxed with its cell in r²SCAN (our DFT code). The gap with vibrations is from one snapshot, so its difference from the gap at rest is noisy. A gap is at Γ. It passes over one filled level for every 20 anions, and up to as many empty ones that are spread over fewer than ten atoms. The optical permittivity is from r²SCAN in VASP.", "check_against_measurements": {"summary": "Barriers for holes were compared with 18 photoemission values from three groups, mostly of simple oxides on GaN. A change of insulator within one group's values was 0.63 eV off, against 1.03 eV for predicting no change, but among the metal oxides alone it was hardly better than predicting no change. Barriers for electrons failed the same check (1.6 eV off, no better than no change), and oxynitrides, the interface's own dipole and the other properties are unchecked.", "properties": {"barrier for holes": {"bar": "missed, with an error in a change of 0.63 eV, where 0.5 was allowed and predicting no change gives 1.03", "least_change_taken_as_resolved": "0.65 eV"}}, "failed": {"barrier for electrons": "an error in a change of 1.63 eV, against a bar of 0.50 and 1.60 for predicting no change"}}, "known_limit": "Against 12 measured cases on GaN and SiC, ten of this method's conduction edges were within about 0.8 eV, as often high as low. MgO's was about 3 eV too low, and that of an oxide of Al and Ti 1.5 eV too high. So a change in the barrier for electrons between insulators was no better than predicting none.", "caveats": ["By our own rule, a cell is partly crystallised if its cations' strongest Bragg peak is over half a perfect crystal's. Glassy ones have 0.15 to 0.4 of it, and some lie between.", "The hybrid's gaps of these glasses can miss those of real films by about 2 eV either way. Silica's is 9.9 eV against a measured 8.9 (Afanas'ev and Stesmans, 2000), and MgO's barriers on GaN are 2.3 eV for holes and 0.1 for electrons, against a measured 1.2 and 2.8 (Supardan and colleagues, 2019)."], "quench_ps": 14.7, "partly_crystallised": false, "density_g_cm3": 6.563, "optical_permittivity_zz": 4.34, "gap_ev": {"r2scan": 1.834, "hse06": 2.774, "dielectric_dependent_pbe0": 3.323, "dielectric_dependent_pbe0_with_vibrations": 3.109}, "cations": {"In": {"anions_around": 5.343, "median_bond_angstrom": 2.15}, "La": {"anions_around": 6.889, "median_bond_angstrom": 2.498}}, "largest_force_left_ev_angstrom": 0.019, "structure_from_learned_potential": {"lattice_angstrom": [[11.708, 0.0, 0.0], [0.0, 11.708, 0.0], [0.0, 0.0, 11.708]], "sites_fractional": [["O", 0.6517, 0.3336, 0.6331], ["O", 0.4945, 0.803, 0.4278], ["O", 0.0442, 0.0273, 0.9506], ["La", 0.5943, 0.1874, 0.2317], ["O", 0.1383, 0.1797, 0.8029], ["In", 0.3382, 0.8288, 0.0203], ["O", 0.4383, 0.5522, 0.5488], ["O", 0.3713, 0.4542, 0.7932], ["O", 0.8497, 0.3866, 0.4641], ["In", 0.1355, 0.0355, 0.3905], ["O", 0.0115, 0.18, 0.4226], ["In", 0.8993, 0.7812, 0.9125], ["O", 0.0198, 0.4745, 0.6628], ["O", 0.7435, 0.0774, 0.6122], ["In", 0.8396, 0.6886, 0.1729], ["O", 0.0015, 0.3828, 0.1797], ["In", 0.4777, 0.4852, 0.3845], ["In", 0.2049, 0.7747, 0.2619], ["In", 0.0268, 0.9601, 0.1219], ["In", 0.7853, 0.5409, 0.3966], ["In", 0.8291, 0.7197, 0.6627], ["O", 0.3076, 0.6632, 0.9456], ["O", 0.278, 0.9463, 0.6473], ["In", 0.6153, 0.4454, 0.1458], ["O", 0.2632, 0.3868, 0.2132], ["O", 0.1809, 0.6158, 0.1747], ["O", 0.5651, 0.0085, 0.7155], ["O", 0.1948, 0.3332, 0.6464], ["O", 0.8779, 0.0637, 0.1426], ["O", 0.2309, 0.1407, 0.4979], ["O", 0.2828, 0.9246, 0.3647], ["In", 0.3317, 0.8122, 0.51], ["O", 0.8268, 0.9345, 0.4274], ["O", 0.7476, 0.3011, 0.1097], ["O", 0.4306, 0.7698, 0.6575], ["O", 0.0977, 0.4625, 0.4356], ["In", 0.4219, 0.9223, 0.7581], ["In", 0.2548, 0.138, 0.6758], ["In", 0.5767, 0.6685, 0.5788], ["O", 0.7299, 0.8667, 0.9116], ["La", 0.8973, 0.4379, 0.0235], ["O", 0.5574, 0.1504, 0.4755], ["O", 0.7594, 0.1591, 0.3617], ["O", 0.6656, 0.7501, 0.1412], ["O", 0.5477, 0.2486, 0.8471], ["In", 0.6988, 0.2849, 0.4679], ["O", 0.2007, 0.7124, 0.4342], ["In", 0.1191, 0.3899, 0.8004], ["La", 0.6407, 0.9582, 0.4684], ["O", 0.5439, 0.5201, 0.9927], ["O", 0.3475, 0.071, 0.8372], ["O", 0.059, 0.8872, 0.2915], ["O", 0.1454, 0.4781, 0.9501], ["In", 0.1213, 0.4765, 0.2642], ["In", 0.3897, 0.1955, 0.4519], ["O", 0.122, 0.106, 0.2154], ["La", 0.7222, 0.9529, 0.0972], ["In", 0.703, 0.231, 0.949], ["In", 0.2539, 0.218, 0.1854], ["O", 0.0405, 0.9604, 0.5291], ["O", 0.9861, 0.7219, 0.5729], ["O", 0.8099, 0.6458, 0.8255], ["In", 0.4043, 0.9694, 0.2402], ["In", 0.8979, 0.0797, 0.5247], ["O", 0.8967, 0.6733, 0.34], ["In", 0.0436, 0.3219, 0.535], ["O", 0.0688, 0.7594, 0.8705], ["O", 0.895, 0.8385, 0.0865], ["O", 0.4913, 0.3126, 0.0989], ["In", 0.4453, 0.1634, 0.9734], ["In", 0.5541, 0.4319, 0.8315], ["O", 0.4692, 0.8303, 0.9024], ["O", 0.6824, 0.8134, 0.6259], ["In", 0.962, 0.156, 0.8231], ["O", 0.609, 0.37, 0.3327], ["O", 0.7286, 0.398, 0.8761], ["O", 0.6012, 0.1039, 0.0356], ["In", 0.577, 0.1778, 0.6739], ["In", 0.5399, 0.7178, 0.2674], ["La", 0.8268, 0.4241, 0.6984], ["In", 0.7363, 0.9633, 0.7574], ["In", 0.206, 0.0874, 0.9478], ["In", 0.9586, 0.8213, 0.4235], ["O", 0.5529, 0.6, 0.7593], ["O", 0.3897, 0.7937, 0.1909], ["O", 0.2822, 0.2385, 0.01], ["La", 0.3428, 0.4687, 0.0499], ["In", 0.1254, 0.6551, 0.0009], ["O", 0.6192, 0.614, 0.3981], ["O", 0.9444, 0.6266, 0.038], ["In", 0.1135, 0.5936, 0.5536], ["O", 0.7971, 0.1086, 0.8618], ["O", 0.7687, 0.5235, 0.2003], ["O", 0.2127, 0.672, 0.6779], ["O", 0.9578, 0.3316, 0.8638], ["In", 0.3636, 0.6377, 0.7694], ["La", 0.6235, 0.6964, 0.9207], ["O", 0.3611, 0.3667, 0.441], ["O", 0.5805, 0.9802, 0.2594], ["O", 0.407, 0.2276, 0.6402], ["La", 0.9149, 0.2184, 0.2493], ["O", 0.3893, 0.1473, 0.277], ["O", 0.8973, 0.8773, 0.7435], ["In", 0.3584, 0.4035, 0.6176], ["La", 0.0985, 0.8478, 0.7001], ["O", 0.7532, 0.5802, 0.5803], ["O", 0.3462, 0.0131, 0.0668], ["O", 0.4737, 0.5513, 0.2184], ["O", 0.9404, 0.2177, 0.6467], ["O", 0.1689, 0.8336, 0.0868]]}, "structure_after_r2scan": {"lattice_angstrom": [[11.84, 0.134, -0.147], [0.134, 11.81, 0.022], [-0.147, 0.022, 11.447]], "sites_fractional": [["O", 0.649, 0.3369, 0.6349], ["O", 0.4931, 0.8016, 0.4312], ["O", 0.0492, 0.0237, 0.9429], ["La", 0.5897, 0.1866, 0.2357], ["O", 0.1366, 0.1753, 0.797], ["In", 0.3356, 0.8248, 0.0199], ["O", 0.4352, 0.5535, 0.5507], ["O", 0.3785, 0.4546, 0.7952], ["O", 0.8495, 0.3883, 0.4669], ["In", 0.1331, 0.0352, 0.3913], ["O", 0.0128, 0.1826, 0.4205], ["In", 0.898, 0.7798, 0.9163], ["O", 0.0197, 0.475, 0.665], ["O", 0.7422, 0.0792, 0.6127], ["In", 0.841, 0.687, 0.1746], ["O", 0.0074, 0.3777, 0.1764], ["In", 0.475, 0.4859, 0.3849], ["In", 0.2033, 0.7749, 0.2621], ["In", 0.0266, 0.9587, 0.1171], ["In", 0.7865, 0.5445, 0.3999], ["In", 0.8309, 0.7193, 0.6647], ["O", 0.3082, 0.6616, 0.9457], ["O", 0.2734, 0.9448, 0.6514], ["In", 0.6193, 0.4446, 0.1483], ["O", 0.2648, 0.3859, 0.2111], ["O", 0.1843, 0.6152, 0.1767], ["O", 0.5641, 0.0073, 0.7069], ["O", 0.1961, 0.3329, 0.6455], ["O", 0.8772, 0.0613, 0.1375], ["O", 0.2356, 0.1387, 0.4919], ["O", 0.2796, 0.9227, 0.3651], ["In", 0.3285, 0.8086, 0.5125], ["O", 0.8176, 0.9338, 0.4221], ["O", 0.7489, 0.3012, 0.1149], ["O", 0.4318, 0.7705, 0.6607], ["O", 0.0936, 0.4662, 0.4346], ["In", 0.4246, 0.9248, 0.7585], ["In", 0.2575, 0.1393, 0.6732], ["In", 0.575, 0.6694, 0.5796], ["O", 0.7262, 0.8684, 0.9153], ["La", 0.8961, 0.4419, 0.0217], ["O", 0.5593, 0.1552, 0.4681], ["O", 0.7672, 0.1636, 0.366], ["O", 0.6664, 0.7498, 0.1449], ["O", 0.5524, 0.2495, 0.846], ["In", 0.7008, 0.2895, 0.4693], ["O", 0.2, 0.7107, 0.4347], ["In", 0.1205, 0.3838, 0.8029], ["La", 0.6351, 0.9547, 0.4732], ["O", 0.552, 0.5203, 0.9916], ["O", 0.3529, 0.0759, 0.8349], ["O", 0.057, 0.8887, 0.292], ["O", 0.153, 0.4769, 0.9501], ["In", 0.1241, 0.4762, 0.261], ["In", 0.3892, 0.1988, 0.4479], ["O", 0.1195, 0.1052, 0.2099], ["La", 0.7209, 0.9502, 0.1056], ["In", 0.7061, 0.2275, 0.9523], ["In", 0.2445, 0.2201, 0.1836], ["O", 0.0324, 0.9659, 0.5289], ["O", 0.9857, 0.7255, 0.5755], ["O", 0.8091, 0.6454, 0.8326], ["In", 0.4002, 0.9682, 0.2419], ["In", 0.889, 0.086, 0.5142], ["O", 0.8933, 0.6763, 0.3468], ["In", 0.0379, 0.3261, 0.5327], ["O", 0.0637, 0.7544, 0.8694], ["O", 0.8948, 0.837, 0.0914], ["O", 0.4943, 0.3127, 0.0946], ["In", 0.4469, 0.1697, 0.9706], ["In", 0.5613, 0.4318, 0.8279], ["O", 0.467, 0.8275, 0.9046], ["O", 0.6818, 0.8109, 0.6272], ["In", 0.9619, 0.1556, 0.8196], ["O", 0.6062, 0.3709, 0.3313], ["O", 0.7336, 0.3934, 0.8782], ["O", 0.603, 0.1037, 0.0373], ["In", 0.5786, 0.1786, 0.6717], ["In", 0.539, 0.716, 0.2684], ["La", 0.8291, 0.4221, 0.7], ["In", 0.7366, 0.9648, 0.7592], ["In", 0.21, 0.0839, 0.946], ["In", 0.955, 0.8265, 0.4232], ["O", 0.5562, 0.5998, 0.7587], ["O", 0.389, 0.7929, 0.1939], ["O", 0.2817, 0.2359, 0.0066], ["La", 0.3479, 0.4677, 0.0477], ["In", 0.1281, 0.651, 0.9999], ["O", 0.6174, 0.6097, 0.4009], ["O", 0.9506, 0.624, 0.045], ["In", 0.1108, 0.5957, 0.5559], ["O", 0.8, 0.1097, 0.8602], ["O", 0.7713, 0.5244, 0.2031], ["O", 0.2148, 0.6768, 0.677], ["O", 0.9637, 0.3287, 0.8691], ["In", 0.3666, 0.6373, 0.7683], ["La", 0.6241, 0.6982, 0.923], ["O", 0.3606, 0.3693, 0.4383], ["O", 0.5759, 0.9794, 0.2625], ["O", 0.408, 0.2276, 0.638], ["La", 0.9153, 0.2178, 0.2415], ["O", 0.3864, 0.1467, 0.2708], ["O", 0.8937, 0.8752, 0.7469], ["In", 0.3561, 0.4039, 0.618], ["La", 0.0967, 0.8522, 0.7037], ["O", 0.7578, 0.5801, 0.584], ["O", 0.3426, 0.006, 0.0634], ["O", 0.4742, 0.5517, 0.2155], ["O", 0.9329, 0.2233, 0.6431], ["O", 0.1675, 0.8321, 0.0847]]}, "run_times": ["r²SCAN and HSE06 on the channel's crystal in our DFT code (8 atoms): 8 s on 16 vCPUs (Intel Xeon).", "melt, quench and vibrations of the glass with PET-MAD, 6 runs (110 atoms): 834 to 1,153 s each on 4 vCPUs (Intel Xeon).", "r²SCAN relaxation of the glass in our DFT code, 6 runs (110 atoms): 163 to 472 s each on 16 vCPUs (AMD EPYC, Intel Xeon).", "levels of the glass in our DFT code, once with HSE06 and twice with dielectric-dependent PBE0, 6 runs (110 atoms): 335 to 518 s each on 16 vCPUs (AMD EPYC).", "melt and quench of the insulator on the channel with PET-MAD, 10 runs (280 atoms): 1,301 to 2,198 s each on 16 vCPUs (AMD EPYC).", "r²SCAN relaxation of the stack in our DFT code, 10 runs (376 atoms): 198 to 679 s each on 16 vCPUs (AMD EPYC, Intel Xeon)."]}